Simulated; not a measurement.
{"material": "amorphous SiO₂/largely crystalline HfO₂ with an oxide layer of 75% Pr and 25% Gd", "family": "dipole layers between amorphous silica and largely crystalline hafnia", "design": {"dopant": "Pr", "codopant": "Gd", "share": 25}, "added_cations_1e14_per_cm2": {"Gd": 1.81, "Pr": 5.44}, "method": "Learned potentials made this structure. NEP89 quenched the two films, and PET-MAD relaxed them, and then, with every mass set to 25 u, melted the middle of the stack at 5000 K, held it at 3200 K for 4.5 ps, cooled it to 1400 K in 9 ps and then to 100 K, and relaxed it. r²SCAN in VASP at 420 eV (PAW, Γ point, dipole correction) then relaxed it for up to 12 steps, towards 0.12 eV/Å. Atoms tagged 0 stayed where the potentials put them, and those tagged 2 moved as one body. A threshold shift is the vacuum step of a blank, which is the same stack with a layer of HfO₂, less this stack's. The learned potential is poor for open 4f shells, so it melted Y in place of Gd, and only the DFT relaxation tells the two apart. There Gd is trivalent, with its 4f electrons held in the core, so their levels are left out of the gap. The learned potential is poor for open 4f shells, so it melted La in place of Pr, and only the DFT relaxation tells the two apart. There Pr is trivalent, with its 4f electrons held in the core, so their levels are left out of the gap. Our DFT code has no PAW file of Eu, Gd or Yb with 4f in the core, so VASP calculated these cells. The undoped ones are our DFT code's.", "check_against_measurements": "This method missed its check: for six elements, differences between mean shifts were 0.32 V off, where 0.25 was allowed and predicting no change gives 0.44. That supports a large change's direction, and not its size. The other quantities are unchecked. Measured with Gd alone, in other stacks: about −0.35 V from a cap of unknown dose, though +0.11 V without the gate's silicon overlayer (Caraveo-Frescas et al., Applied Physics Letters, 2012). No measured shift was compared for Pr.", "limits": "There is no silicon channel, gate metal or fixed charge, and the layer was put at the interface by hand. The potentials have no explicit long-range electrostatics. PET-MAD's energies favour large dipoles more than r²SCAN's do, so it probably exaggerates differences between layers. The slab's free faces can set its gap. The melt's height is fixed by an assumed volume for each oxide, which the added thickness mostly repeats.", "note": "This is one small glass. Its step scatters from glass to glass by 0.6 to 1.2 V, depending on the layer, so only the mean of many is a prediction. A state's shares are of its weight inside VASP's PAW spheres, and another division would give other shares.", "caution": "Some of these results are doubtful; see the notes after them.", "zero_of_the_shifts": "The blank only adds HfO₂ to HfO₂, which should shift nothing, yet its vacuum step lies 0.26 ± 0.05 V from that of the stack with no layer, for an unknown cause. So the zero of these shifts is unsure by about that much, and those from the blank were mostly more negative than the measured ones.", "threshold_shift_of_all_cells_V": {"mean": -0.551, "standard_error": 0.065, "cells": 128, "mean_from_the_stack_with_no_layer": -0.287}, "r2SCAN": {"vacuum_step_hafnia_less_silica_eV": -1.25, "slab_gap_eV": 3.957, "highest_filled_state_shares": {"O": 0.96, "Si": 0.0, "Hf": 0.01, "Pr": 0.02, "Gd": 0.01}, "lowest_empty_state_shares": {"O": 0.14, "Si": 0.0, "Hf": 0.86, "Pr": 0.0, "Gd": 0.0}, "threshold_shift_V": 0.147, "largest_force_left_eV_per_angstrom": 0.564, "dopants": {"Gd": {"effective_coordination_number": 5.83, "oxygen_bond_angstrom": 2.343, "share_of_its_oxygens_on_Si": 0.36, "share_of_its_oxygens_on_Hf": 0.55}, "Pr": {"effective_coordination_number": 5.64, "oxygen_bond_angstrom": 2.415, "share_of_its_oxygens_on_Si": 0.33, "share_of_its_oxygens_on_Hf": 0.62}}, "Si_O_Si_bridges": 43, "oxygens_on_one_Si": 10, "O_O_bonds": 0}, "structure_from_the_learned_potentials": {"cell_angstrom": [10.5, 10.5, 29.0], "elements": "O Si O Si O O Si Si O Si O Si O O O O Si O O O O Si Si O O O Si O O O O O Si O O O O Si O O O O Si O O Si Si Si O O O Si O O Si O O O O O O Si Si O O O O O Si Si Si Si O O O O O Hf O Hf O Hf O O O O Hf O O O Hf O O O Hf Hf O O O O O Hf O O O Hf O O O O O Hf Hf Hf Hf Hf Hf O O Hf O O O O Hf Hf O Hf O O Hf O Hf O O O O Hf Hf Hf O O O O O O O Pr Pr O O Pr O O Pr Gd Gd O O O O Pr Pr O", "tags": "11000111100000111010100001100110101010001001010000001100100111111111110012121112111122121221121111122122122212211212212221221212222211112212121111111111111111111111", "positions_angstrom": [[9.973, 9.09, 11.455], [5.428, 0.222, 10.533], [5.775, 4.204, 5.364], [0.482, 7.724, 6.007], [7.397, 4.171, 7.374], [3.043, 3.723, 9.742], [4.141, 5.726, 13.958], [6.709, 3.938, 13.738], [4.661, 1.714, 10.46], [7.151, 4.893, 5.927], [1.87, 5.605, 8.242], [2.647, 4.184, 8.253], [4.549, 8.046, 6.265], [10.038, 4.964, 7.239], [7.071, 2.94, 9.51], [6.271, 5.443, 10.485], [5.84, 6.811, 9.735], [0.224, 9.252, 5.463], [7.204, 7.819, 9.779], [6.677, 8.81, 7.378], [6.071, 0.004, 11.985], [1.114, 0.074, 5.915], [10.056, 5.0, 5.607], [2.691, 8.866, 8.168], [0.391, 0.531, 7.284], [3.103, 5.325, 12.754], [3.179, 2.345, 10.586], [0.072, 7.45, 7.583], [1.223, 1.496, 5.134], [10.248, 5.943, 9.773], [1.951, 1.382, 10.093], [8.544, 4.627, 5.103], [3.233, 8.558, 9.759], [0.797, 4.043, 5.127], [5.818, 0.244, 16.129], [3.434, 2.932, 5.418], [6.722, 10.367, 9.49], [5.918, 7.465, 6.896], [4.088, 4.281, 7.517], [10.306, 6.548, 5.125], [8.639, 4.526, 11.087], [8.363, 1.619, 7.469], [0.286, 5.98, 8.263], [0.225, 3.352, 9.855], [2.669, 10.062, 5.969], [1.975, 4.192, 12.765], [9.507, 0.617, 8.091], [7.537, 9.067, 8.724], [5.611, 6.534, 8.188], [2.092, 7.518, 5.955], [8.942, 9.605, 8.196], [4.738, 3.371, 6.321], [0.018, 1.76, 11.998], [9.801, 0.996, 9.635], [7.131, 2.637, 7.858], [1.788, 3.089, 7.381], [1.894, 10.071, 12.514], [5.706, 2.26, 7.091], [6.842, 6.506, 5.959], [0.644, 4.802, 11.996], [4.128, 9.841, 10.137], [0.425, 1.828, 10.457], [7.102, 4.047, 10.728], [4.824, 7.133, 13.671], [6.625, 3.436, 12.144], [4.374, 7.389, 10.138], [3.14, 5.711, 15.299], [1.934, 8.252, 10.684], [1.026, 8.856, 11.971], [10.203, 4.606, 10.699], [1.808, 2.898, 5.743], [3.081, 8.616, 6.603], [9.171, 0.107, 20.307], [2.061, 8.965, 23.893], [9.094, 5.668, 20.086], [5.562, 8.963, 23.889], [5.214, 4.49, 14.135], [0.405, 6.327, 19.482], [3.984, 5.675, 17.976], [3.812, 2.566, 23.455], [0.746, 5.664, 17.65], [4.047, 1.293, 16.15], [7.601, 0.346, 18.289], [6.917, 5.56, 17.903], [3.814, 4.035, 22.064], [7.314, 4.034, 22.073], [7.194, 6.472, 19.694], [2.07, 6.522, 23.838], [2.095, 5.599, 20.252], [0.311, 4.038, 22.076], [7.311, 2.561, 23.46], [2.017, 2.555, 19.456], [5.525, 0.242, 20.168], [9.061, 6.521, 23.844], [1.843, 9.654, 18.348], [0.216, 1.68, 19.85], [7.881, 8.037, 18.703], [3.589, 0.312, 18.02], [1.594, 8.658, 16.449], [2.065, 3.714, 23.885], [7.316, 1.309, 21.874], [10.444, 8.828, 15.196], [3.82, 6.564, 21.879], [0.304, 1.312, 21.878], [5.542, 7.731, 19.819], [5.564, 5.153, 22.361], [0.309, 9.284, 22.079], [7.315, 6.562, 21.882], [2.102, 0.006, 20.221], [3.81, 9.284, 22.072], [9.06, 3.713, 23.893], [3.072, 7.099, 16.727], [5.483, 4.088, 18.132], [3.813, 7.815, 23.466], [9.173, 9.503, 18.591], [0.311, 7.817, 23.473], [9.062, 5.154, 22.369], [7.827, 8.916, 13.547], [5.563, 1.27, 23.825], [7.312, 7.814, 23.469], [3.811, 1.309, 21.873], [0.323, 8.313, 19.07], [7.314, 9.281, 22.075], [5.563, 6.52, 23.839], [7.236, 1.745, 19.654], [0.31, 2.566, 23.463], [7.078, 2.873, 17.828], [5.563, 10.397, 22.356], [0.314, 6.564, 21.887], [9.06, 8.965, 23.897], [2.06, 10.401, 22.362], [5.559, 3.712, 23.886], [3.926, 6.551, 19.803], [4.215, 3.163, 16.85], [9.181, 9.533, 16.59], [9.939, 3.314, 16.349], [2.06, 1.274, 23.83], [9.06, 10.401, 22.363], [3.691, 1.459, 19.801], [2.065, 5.154, 22.363], [4.537, 8.218, 16.317], [9.058, 1.271, 23.836], [5.277, 2.708, 19.613], [9.048, 2.668, 19.74], [7.766, 5.159, 14.003], [1.526, 3.613, 14.188], [5.533, 5.205, 20.165], [8.605, 0.207, 12.309], [5.36, 9.344, 14.066], [3.791, 0.656, 14.312], [0.638, 7.926, 13.306], [5.709, 9.333, 18.107], [2.991, 7.998, 18.703], [2.68, 2.824, 12.089], [8.822, 7.04, 12.903], [1.637, 3.721, 16.402], [1.617, 1.245, 13.796], [2.031, 1.626, 16.044], [9.5, 7.057, 15.172], [0.268, 0.448, 18.234], [10.137, 0.156, 14.343], [8.342, 1.456, 16.19], [8.751, 5.198, 16.323], [7.19, 2.67, 14.612]]}, "structure_after_r2SCAN": {"cell_angstrom": [10.5, 10.5, 29.0], "elements": "O Si O Si O O Si Si O Si O Si O O O O Si O O O O Si Si O O O Si O O O O O Si O O O O Si O O O O Si O O Si Si Si O O O Si O O Si O O O O O O Si Si O O O O O Si Si Si Si O O O O O Hf O Hf O Hf O O O O Hf O O O Hf O O O Hf Hf O O O O O Hf O O O Hf O O O O O Hf Hf Hf Hf Hf Hf O O Hf O O O O Hf Hf O Hf O O Hf O Hf O O O O Hf Hf Hf O O O O O O O Pr Pr O O Pr O O Pr Gd Gd O O O O Pr Pr O", "tags": "11000111100000111010100001100110101010001001010000001100100111111111110012121112111122121221121111122122122212211212212221221212222211112212121111111111111111111111", "positions_angstrom": [[9.83, 9.164, 11.138], [5.41, 0.192, 10.454], [5.775, 4.204, 5.364], [0.482, 7.724, 6.007], [7.397, 4.171, 7.374], [3.041, 3.698, 9.728], [4.54, 5.654, 13.573], [6.802, 3.615, 13.587], [4.656, 1.666, 10.326], [7.151, 4.893, 5.927], [1.87, 5.605, 8.242], [2.647, 4.184, 8.253], [4.549, 8.046, 6.265], [10.038, 4.964, 7.239], [7.148, 2.944, 9.482], [6.351, 5.456, 10.456], [5.819, 6.808, 9.737], [0.224, 9.252, 5.463], [7.155, 7.848, 9.799], [6.677, 8.81, 7.378], [6.11, 0.006, 11.885], [1.114, 0.074, 5.915], [10.056, 5.0, 5.607], [2.691, 8.866, 8.168], [0.391, 0.531, 7.284], [3.41, 5.162, 12.472], [3.18, 2.294, 10.523], [0.072, 7.45, 7.583], [1.223, 1.496, 5.134], [10.292, 5.954, 9.79], [1.925, 1.349, 10.044], [8.544, 4.627, 5.103], [3.189, 8.502, 9.748], [0.797, 4.043, 5.127], [5.85, 0.234, 15.775], [3.434, 2.932, 5.418], [6.689, 10.382, 9.412], [5.918, 7.465, 6.896], [4.088, 4.281, 7.517], [10.306, 6.548, 5.125], [8.711, 4.575, 11.12], [8.363, 1.619, 7.469], [0.286, 5.98, 8.263], [0.237, 3.378, 9.841], [2.669, 10.062, 5.969], [2.176, 4.138, 12.749], [9.507, 0.617, 8.091], [7.537, 9.067, 8.724], [5.611, 6.534, 8.188], [2.092, 7.518, 5.955], [8.942, 9.605, 8.196], [4.738, 3.371, 6.321], [-0.001, 1.764, 11.953], [9.763, 1.041, 9.619], [7.131, 2.637, 7.858], [1.788, 3.089, 7.381], [1.687, 9.787, 12.555], [5.706, 2.26, 7.091], [6.842, 6.506, 5.959], [0.818, 4.743, 11.996], [4.108, 9.762, 10.187], [0.415, 1.848, 10.415], [7.193, 4.07, 10.658], [5.55, 6.867, 13.17], [6.652, 3.34, 11.967], [4.327, 7.325, 10.128], [3.509, 6.069, 14.775], [1.837, 8.162, 10.578], [0.78, 8.709, 11.767], [10.306, 4.633, 10.746], [1.808, 2.898, 5.743], [3.081, 8.616, 6.603], [9.136, 0.139, 19.874], [1.91, 9.05, 23.4], [8.918, 5.729, 19.676], [5.41, 9.048, 23.396], [5.364, 4.278, 14.034], [0.228, 6.428, 19.1], [3.817, 5.76, 17.513], [3.66, 2.651, 22.962], [0.372, 5.519, 17.378], [4.135, 1.269, 15.76], [7.532, 0.378, 17.948], [6.779, 5.6, 17.48], [3.663, 4.12, 21.571], [7.162, 4.119, 21.58], [7.025, 6.51, 19.258], [1.918, 6.607, 23.344], [1.948, 5.705, 19.779], [0.159, 4.123, 21.583], [7.159, 2.646, 22.966], [1.865, 2.589, 18.775], [5.381, 0.333, 19.73], [8.909, 6.606, 23.351], [1.78, 9.87, 17.633], [0.083, 1.677, 19.365], [7.756, 8.092, 18.39], [3.682, 0.306, 17.661], [1.447, 8.64, 15.929], [1.913, 3.799, 23.392], [7.164, 1.394, 21.38], [10.151, 8.701, 14.815], [3.668, 6.648, 21.385], [0.152, 1.397, 21.385], [5.403, 7.775, 19.409], [5.412, 5.238, 21.868], [0.157, 9.369, 21.586], [7.163, 6.647, 21.389], [1.926, 0.155, 19.682], [3.658, 9.368, 21.579], [8.908, 3.798, 23.4], [3.07, 7.245, 16.231], [5.328, 4.163, 17.725], [3.661, 7.9, 22.972], [9.11, 9.473, 18.242], [0.16, 7.902, 22.979], [8.91, 5.238, 21.875], [7.862, 8.957, 13.548], [5.411, 1.354, 23.332], [7.16, 7.899, 22.976], [3.659, 1.394, 21.38], [0.295, 8.368, 18.554], [7.162, 9.366, 21.581], [5.411, 6.604, 23.345], [7.103, 1.855, 19.18], [0.158, 2.65, 22.97], [6.928, 2.948, 17.419], [5.411, 10.482, 21.862], [0.162, 6.649, 21.394], [8.908, 9.05, 23.404], [1.908, 10.486, 21.868], [5.407, 3.796, 23.392], [3.745, 6.696, 19.31], [4.072, 3.125, 16.542], [9.015, 9.4, 16.278], [9.929, 2.987, 16.244], [1.908, 1.358, 23.336], [8.908, 10.486, 21.869], [3.608, 1.485, 19.333], [1.913, 5.239, 21.87], [4.541, 8.372, 15.892], [8.906, 1.356, 23.343], [5.128, 2.793, 19.206], [8.93, 2.694, 19.303], [7.914, 4.743, 13.984], [1.779, 3.583, 14.206], [5.335, 5.287, 19.686], [8.571, 0.245, 12.18], [5.48, 9.297, 13.832], [3.829, 0.669, 13.965], [0.211, 7.674, 12.969], [5.677, 9.395, 17.781], [2.92, 8.184, 18.182], [2.719, 2.706, 12.044], [8.38, 6.821, 12.867], [1.55, 3.373, 16.53], [1.558, 1.12, 13.661], [2.033, 1.168, 15.979], [9.246, 6.924, 14.994], [0.074, 0.475, 17.745], [9.944, 0.156, 14.164], [8.419, 1.238, 15.853], [8.781, 5.004, 16.255], [7.202, 2.167, 14.161]]}, "notes_on_the_results": {"known_limit": "Where our DFT code holds a lanthanide's 4f shell in the core, it uses pslibrary's PAW files with an added f projector. That projector was set by agreement with VASP, so a repeat in VASP isn't wholly independent. "}, "run_times": ["melt and quench of 2 cells with the learned potential PET-MAD, 64 runs (164 atoms): 1,934 to 5,823 s each on 4 vCPUs (AMD EPYC, Intel Xeon).", "r²SCAN relaxation in VASP, 128 runs (164 atoms): 898 to 4,539 s each on 16 vCPUs (AMD EPYC, Intel Xeon).", "HSE06 single point in VASP, 4 runs (164 atoms): 1,324 to 2,390 s each on 16 vCPUs (AMD EPYC, Intel Xeon)."]}